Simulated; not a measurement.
{"formula": "TlAlCr2O8", "space_group": "C2/m", "property": "orbital make-up of the electronic states", "method": {"name": "r²SCAN, with Löwdin's projections of the states", "program": "our DFT code", "known_error": "In our tests on 61 crystals, our DFT code and VASP agreed within 0.05 eV on a centre and 1 point on a share nine times in ten, but another choice of orbitals often changes a share by 10 to 60% of itself, and typically moves a centre by 0.1 eV, or by 0.3 for an early metal's d and 0.7 for a metal's p."}, "notes": ["Our DFT code projects the states on free atoms' orbitals, made orthogonal by Löwdin's method, and our own script averages over energy, so counts and shares are approximate.", "A shell's centre is the mean energy of the middle 80% of its filled states, over all its element's atoms, and its marks are the means around their 10% and 90% points. Its count includes its share of the bonds, so a formally empty shell has one too.", "What a shell has below the lowest energy that is counted, as in the 2s bands of N, O and F, is left out, so its count can be short.", "Energies are from the valence-band top, and states are counted down to −12 eV, or −17 for Tl 6s. A shell may have gaps between its marks, so its centre is a mean and needn't be a level. Weight in a distant band can pull a mark far out, and the centre too.", "The shares of the highest filled and the lowest empty state are means over any states that are degenerate with them. Those within 0.3 eV can differ, since a flatter band nearby can outweigh that state.", "The rest of the states lies in shells that aren't named, such as most elements' outer s, or in no orbital, as between the atoms. Most metals' empty p shells aren't projected on, so their neighbours' counts and shares take in part of that weight.", "These states are calculated without spin–orbit coupling, which would split Tl 6p.", "The remaining notes are on the crystal's structure and ground state.", "In a chromate or an alkali metal's vanadate, the gap in r²SCAN can be too wide, as four were by 15 to 23% in our tests."], "values": {"filled_shells": {"Tl 6s": {"electrons_per_atom": 1.9, "centre_eV": -1.66, "lower_mark_eV": -4.4, "upper_mark_eV": -0.1}, "Tl 6p": {"electrons_per_atom": 0.4, "centre_eV": -2.69, "lower_mark_eV": -4.3, "upper_mark_eV": -0.8}, "Al 3p": {"electrons_per_atom": 0.6, "centre_eV": -4.49, "lower_mark_eV": -5.1, "upper_mark_eV": -2.0}, "Cr 3d": {"electrons_per_atom": 3.9, "centre_eV": -3.82, "lower_mark_eV": -5.1, "upper_mark_eV": -2.3}, "O 2p": {"electrons_per_atom": 4.7, "centre_eV": -2.36, "lower_mark_eV": -4.8, "upper_mark_eV": -0.5}}, "shares_within_0.3_eV_of_the_valence_band_top_percent": {"O 2p": 78, "Tl 6s": 16, "Cr 3d": 3, "the rest": 2}, "shares_within_0.3_eV_of_the_conduction_band_bottom_percent": {"Cr 3d": 57, "O 2p": 34, "Tl 6p": 3, "Al 3p": 1, "the rest": 5}, "shares_of_the_highest_filled_state_percent": {"O 2p": 99}, "shares_of_the_lowest_empty_state_percent": {"Cr 3d": 59, "O 2p": 29, "Tl 6p": 6, "Al 3p": 3, "the rest": 3}}, "structure": {"cell": {"a": 8.653, "b": 5.361, "c": 7.759, "beta": 94.57}, "sites": [["Tl", "2a", 0, 0, 0], ["Al", "2c", 0, 0, 0.5], ["Cr", "4i", 0.3687, 0, 0.7006], ["O", "4i", 0.214, 0, 0.5659], ["O", "4i", 0.3244, 0, 0.897], ["O", "8j", 0.0273, 0.2453, 0.3304]], "relaxed_in": "r²SCAN", "starting_structure": "a calculated one, made by putting other elements into a structure from the Materials Project or the Crystallography Open Database and relaxing it with the learned potential PET-OMat"}, "ground_state": {"method": "r²SCAN", "program": "our DFT code", "energy_above_hull_meV_per_atom": 0, "magnetic_order": "none"}, "run_times": {"this_property": ["Our DFT code, r²SCAN single point with density of states (12 atoms, 144 k-points, 1,008-point k-mesh for the density of states): 77 s on 16 vCPUs (Intel Xeon)."]}}